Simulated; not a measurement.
{"formula": "C5H5CuN3O6", "space_group": "C2/c", "property": "orbital make-up of the electronic states", "method": {"name": "r²SCAN+rVV10, with Löwdin's projections of the states", "program": "our DFT code", "known_error": "In our tests on 61 crystals, our DFT code and VASP agreed within 0.05 eV on a centre and 1 point on a share nine times in ten, but another choice of orbitals often changes a share by 10 to 60% of itself, and typically moves a centre by 0.1 eV, or by 0.3 for an early metal's d and 0.7 for a metal's p."}, "notes": ["Our DFT code projects the states on free atoms' orbitals, made orthogonal by Löwdin's method, and our own script averages over energy, so counts and shares are approximate.", "A shell's centre is the mean energy of the middle 80% of its filled states, over all its element's atoms, and its marks are the means around their 10% and 90% points. Its count includes its share of the bonds, so a formally empty shell has one too.", "What a shell has below the lowest energy that is counted, as in the 2s bands of N, O and F, is left out, so its count can be short.", "Energies are from the valence-band top, and states are counted down to −12 eV. A shell may have gaps between its marks, so its centre is a mean and needn't be a level. Weight in a distant band can pull a mark far out, and the centre too.", "The shares of the highest filled and the lowest empty state are means over any states that are degenerate with them. Those within 0.3 eV can differ, since a flatter band nearby can outweigh that state.", "The rest of the states lies in shells that aren't named, such as most elements' outer s, or in no orbital, as between the atoms. Most metals' empty p shells aren't projected on, so their neighbours' counts and shares take in part of that weight.", "The remaining notes are on the crystal's structure and ground state.", "Without a U, the gap in r²SCAN+rVV10 of a compound with moments on an open d shell can be several times too narrow.", "r²SCAN+rVV10 can choose the wrong magnetic order, or give one to a crystal that really has none."], "caution": "The crystal's structure or ground state is in some doubt; see the notes after the results.", "structure": {"cell": {"a": 20.309, "b": 6.21, "c": 13.231, "beta": 100.37}, "sites": [["Cu", "8f", 0.1367, 0.0649, 0.1525], ["C", "8f", 0.1062, 0.1977, 0.933], ["C", "8f", 0.1074, 0.1623, 0.8298], ["C", "8f", 0.1513, 0.138, 0.4713], ["C", "8f", 0.1517, 0.1756, 0.3683], ["C", "8f", 0.1794, 0.291, 0.5559], ["O", "8f", 0.0068, 0.1129, 0.1262], ["O", "8f", 0.013, 0.4559, 0.3649], ["O", "8f", 0.0892, 0.3427, 0.15], ["O", "8f", 0.1746, 0.2255, 0.6462], ["O", "8f", 0.2058, 0.4605, 0.5353], ["O", "8f", 0.2355, 0.2137, 0.1734], ["N", "8f", 0.0253, 0.3027, 0.1367], ["N", "8f", 0.1288, 0.0482, 0.0022], ["N", "8f", 0.1307, 0.0231, 0.2988], ["H", "8f", 0.0876, 0.3463, 0.9595], ["H", "8f", 0.0901, 0.2833, 0.772], ["H", "8f", 0.1703, 0.3257, 0.3424], ["H", "8f", 0.231, 0.3468, 0.1326], ["H", "8f", 0.2346, 0.2607, 0.7614]], "relaxed_in": "r²SCAN+rVV10", "starting_structure": "a measured one from the Crystallography Open Database"}, "values": {"filled_shells": {"Cu 3d": {"electrons_per_atom": 9.2, "centre_eV": -2.11, "lower_mark_eV": -4.5, "upper_mark_eV": -0.5}, "C 2p": {"electrons_per_atom": 2.2, "centre_eV": -5.84, "lower_mark_eV": -9.3, "upper_mark_eV": -2.0}, "O 2p": {"electrons_per_atom": 4.7, "centre_eV": -3.83, "lower_mark_eV": -8.4, "upper_mark_eV": -1.2}, "N 2p": {"electrons_per_atom": 2.8, "centre_eV": -6.12, "lower_mark_eV": -9.0, "upper_mark_eV": -2.7}, "H 1s": {"electrons_per_atom": 0.5, "centre_eV": -6.79, "lower_mark_eV": -9.0, "upper_mark_eV": -4.2}}, "shares_within_0.3_eV_of_the_valence_band_top_percent": {"O 2p": 42, "Cu 3d": 42, "N 2p": 8, "C 2p": 2, "H 1s": 1, "the rest": 5}, "shares_within_0.3_eV_of_the_conduction_band_bottom_percent": {"Cu 3d": 55, "O 2p": 18, "N 2p": 13, "C 2p": 5, "H 1s": 1, "the rest": 7}, "shares_of_the_highest_filled_state_percent": {"Cu 3d": 50, "O 2p": 36, "N 2p": 5, "C 2p": 2, "H 1s": 1, "the rest": 5}, "shares_of_the_lowest_empty_state_percent": {"Cu 3d": 59, "O 2p": 19, "N 2p": 11, "C 2p": 3, "H 1s": 1, "the rest": 7}}, "ground_state": {"method": "r²SCAN+rVV10", "program": "our DFT code", "energy_above_hull_meV_per_atom": 372, "magnetic_order": "antiferromagnetic", "kind_of_order_is_decided_in_this_method": false}, "notes_on_the_results": {"notes": ["The remaining notes are on the crystal's structure and ground state.", "Its volume ends 6% smaller than in the measured structure from which it began. The calculation leaves out thermal and zero-point expansion.", "The magnetic order is undecided, since the lowest states are too close to rank with confidence."]}, "run_times": {"this_property": ["Our DFT code, r²SCAN+rVV10 single point with density of states (80 atoms, 75 k-points, 500-point k-mesh for the density of states, spin-polarised): 26 min on 16 vCPUs (AMD EPYC)."]}}